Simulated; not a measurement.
{"series": "W adatoms at steps of Ti", "what_changes": "the step", "about": "These values are gathered from the members' own records, and the series may have further members that aren't given here. A pair of members is compared in the methods that have both. The methods disagree on it if two put it in opposite orders, each by more than any stated margin, and it's otherwise too close to tell if one is within that margin. Signs are counted likewise. A percentage is null where the mean size is within the margin. Agreement between methods doesn't show that they're right.", "quantities": [{"quantity": "adsorption energy at the step's foot, in eV", "methods_and_checks": ["Plane-wave PAW in the DFT code. Sites and paths were searched on a learned potential that was corrected to each member's first method, and were converged in every semilocal one, while any hybrid's values are single points. The steps lie only four to six rows apart, and wider terraces weren't tried. That, the slab's thinness and its k-mesh can each move a small value by a large part of itself. An adsorption energy is from the clean slab and the free atom, and is negative where the atom binds. Against 26 measured adsorption energies of metal atoms, nearly all on metals, r²SCAN+rVV10's median error is 26% (0.53 eV; always guessing the measured median gives 15%), and it binds too strongly in 21. That misses our mark of 10%."], "members": [{"member": "a B step (with a triangular microfacet) of Ti(0001)", "note": "Its own record lists a doubt, and the adatom is only metastable on the surface.", "PBEsol": -8.037, "r²SCAN+rVV10": -6.936, "RPBE": -6.524}, {"member": "an A step (with a square microfacet) of Ti(0001)", "note": "Its own record lists a doubt, and the adatom is only metastable on the surface.", "PBEsol": -7.769, "r²SCAN+rVV10": -6.766, "RPBE": -6.392}], "agreement": {"margin": 0.02, "all methods": {"on_each_member's_sign": {"agree": 2, "disagree": 0}, "on_each_pair's_order": {"agree": 1, "disagree": 0}}, "r²SCAN+rVV10 against PBEsol": {"on_each_member's_sign": {"agree": 2, "disagree": 0}, "on_each_pair's_order": {"agree": 1, "disagree": 0}, "mean_difference": 1.05, "mean_absolute_difference_as_percent_of_the_mean_size": 13.3, "mean_absolute_difference_in_changes_between_members_as_percent_of_their_mean_size": 36.6}, "RPBE against PBEsol": {"on_each_member's_sign": {"agree": 2, "disagree": 0}, "on_each_pair's_order": {"agree": 1, "disagree": 0}, "mean_difference": 1.45, "mean_absolute_difference_as_percent_of_the_mean_size": 18.3, "mean_absolute_difference_in_changes_between_members_as_percent_of_their_mean_size": 50.7}}}]}